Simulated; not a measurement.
{"formula": "Ca4GeSi", "space_group": "R-3m", "property": "relaxed structure and formation energy", "method": {"name": "r²SCAN", "program": "dft", "known_error": "On alloys and other crystals with few anions or none in our tests, it missed measured formation enthalpies by 0.05 eV per atom and volumes by 1.5% on average. Its competing phases and elements may have used one too. Put on one zero, their energies agreed within 0.13 meV per atom in nine of ten, but about one magnetic run in fifty ended in another state."}, "notes": ["A learned potential took the relaxation's first steps, and DFT finished it. No distortion of lower symmetry was looked for, except any that an order of spins or orbitals brings, so the crystal may be unstable against one.", "The hull is built from a list of measured and predicted phases of these elements, in the same method. Most of those were relaxed by a learned potential and then loosely by DFT, which in a few left the potential's cell as it was.", "A label such as Ca1 counts that element's sites, in the structure's order.", "The formation energy is relative to fcc Ca, diamond Ge and diamond Si.", "Our list of phases has no other structure of this formula, so none was compared."], "values": {"formation_energy_eV_per_atom": -0.635, "energy_above_hull_meV_per_atom": 0, "cohesive_energy_eV_per_atom": 3.45, "band_gap_eV": 0.8, "gap_is_direct": true, "least_direct_gap_eV": 0.8, "density_g_per_cm3": 2.35, "volume_Å3_per_atom": 30.68, "magnetic_order": "none", "dimensions_of_bonding": 3, "is_polar": false, "nearest_neighbours_Å": {"Ca–Ge": 3.1, "Ca–Si": 3.1}, "neighbours": {"Ca1": "3 Si at 3.10 Å, 1 Ge at 3.11 Å and 6 Ca at 3.58 Å", "Ca2": "1 Si at 3.10 Å, 3 Ge at 3.10 Å and 6 Ca (3 at 3.58 and 3 at 3.59 Å)", "Ge": "8 Ca (6 at 3.10 and 2 at 3.11 Å) [cube]", "Si": "8 Ca at 3.10 Å [cube]"}, "lowest_mixture_of_other_formulas": [{"formula": "Ca2Ge", "space_group": "Pnma", "share_of_atoms": 0.5, "formation_energy_eV_per_atom": -0.723, "structure_is_from": "the Materials Project"}, {"formula": "Ca2Si", "space_group": "Pnma", "share_of_atoms": 0.5, "formation_energy_eV_per_atom": -0.544, "structure_is_from": "the Materials Project"}], "energy_above_that_mixture_meV_per_atom": -1}, "structure": {"cell": {"a": 5.068, "c": 24.827}, "sites": [["Ca", "6c", 0, 0, 0.1251], ["Ca", "6c", 0, 0, 0.3751], ["Ge", "3a", 0, 0, 0], ["Si", "3b", 0, 0, 0.5]], "relaxed_in": "r²SCAN", "before_relaxation": {"source": "a guess, made by putting other elements into another crystal's structure, and relaxing or resizing it with learned potentials", "space_group": "R-3m", "cell": {"a": 5.068, "c": 24.846}, "sites": [["Ca", "6c", 0, 0, 0.1251], ["Ca", "6c", 0, 0, 0.3751], ["Ge", "3a", 0, 0, 0], ["Si", "3b", 0, 0, 0.5]]}}, "notes_on_the_results": {"notes": ["The relaxed crystal is itself among the listed phases, one built by analogy with a form of Mg₄GeSi.", "No moments survive from a start with parallel spins.", "The band gap is direct, at the zone-boundary point k = (0, 0.5, 1). Here k is in the reciprocal axes of the conventional cell.", "At its size, the gap in r²SCAN is typically 20 to 40% too narrow, by our tests, and can be under half the real one."]}, "run_times": {"relaxation_and_ground_state": ["The learned potential PET-MAD, first guess at the structure, which DFT may not use (6 atoms): 9 s on 4 vCPUs (Intel Xeon).", "r²SCAN single point, 2 runs (6 atoms): 7 s (242 k-points) and 8 s (49 k-points, spin-polarised) on 4 vCPUs (AMD EPYC).", "r²SCAN relaxation (6 atoms, 108 k-points, 3 steps): 7 s on 4 vCPUs (AMD EPYC).", "r²SCAN single point with band energies, 2 runs (6 atoms, 108 k-points): 9 s (bands at 32 k-points) and 16 s (bands at 90 k-points) on 4 vCPUs (AMD EPYC).", "Together these used 3.7 vCPU-minutes."]}}